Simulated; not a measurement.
{"formula": "Cs2NaCaF6", "space_group": "Fm-3m", "property": "band gap", "method": {"name": "HSE06, without phonons or spin–orbit coupling", "program": "The DFT code, with its own PAW data", "known_error": "We have no test on such magnets, and in our tests on 44 magnetic insulators of 3d metals HSE06 missed the measured gap by 0.7 eV on average."}, "notes": ["The remaining notes are on the crystal's structure and ground state.", "r²SCAN can give a metal moments that are too large, or that the real one lacks, and can choose the wrong order."], "caution": "The crystal's structure or ground state is in some doubt; see the notes after the results.", "structure": {"cell": {"a": 9.03}, "sites": [["Cs", "8c", 0.25, 0.25, 0.25], ["Na", "4a", 0, 0, 0], ["Ca", "4b", 0.5, 0.5, 0.5], ["F", "24e", 0.2525, 0, 0]], "relaxed_in": "r²SCAN", "starting_structure": "a calculated one from the Alexandria database"}, "values": {"band_gap_eV": 0.19, "gap_type": null, "least_direct_gap_eV": null, "sizes_of_the_largest_moments_within_atomic_spheres_μB": {"F": 0.17}}, "ground_state": {"method": "r²SCAN", "program": "dft", "energy_above_hull_meV_per_atom": 75, "band_gap_eV": 0.0, "magnetic_order": "ferromagnetic", "kind_of_order_is_decided_in_this_method": false}, "notes_on_the_results": {"notes": ["By itself the majority spin has a gap of 9.54 eV, and the minority spin one of 0.19.", "The band edges were sought over the whole zone, but the least direct gap wasn't.", "HSE06's state is the lowest that the DFT code found in a search among other orbitals, spin states and valences, in the ground state's cell and magnetic order.", "It lies 16 meV per atom below the state that HSE06 reaches without a search, which has no gap.", "Its electrons have less symmetry than the structure, which wasn't relaxed in that state.", "A distortion would probably widen the gap.", "The search can miss a lower state, and doesn't try orders of the charges or orbitals that need a larger cell.", "The gap is from a k-mesh of 125 points, and changes by under 1% on one of 343.", "The remaining notes are on the crystal's structure and ground state.", "The magnetic order is undecided, since the lowest states are too close to rank with confidence.", "The crystal's carriers and moments are those of holes in its anions' p bands. A functional without exact exchange spreads such holes too far, and so can a hybrid on the same symmetric structure. A real crystal would probably trap them, on single anions or in bonds between two, and not be a magnetic metal."]}, "run_times": {"this_property": ["HSE06 single point (10 atoms, 5×5×5 k-mesh, spin-polarised): 95 s on 16 vCPUs (Intel Xeon).", "HSE06 search for a lower state of the electrons (10 atoms, 5×5×5 k-mesh, spin-polarised): 43 min on 16 vCPUs (Intel Xeon).", "HSE06 single point with a search for the band edges (10 atoms, 5×5×5 k-mesh, spin-polarised): 48 s on 16 vCPUs (Intel Xeon).", "HSE06 single point with a search for the band edges, on a denser k-mesh (10 atoms, 7×7×7 k-mesh, spin-polarised): 2.2 min on 16 vCPUs (Intel Xeon).", "Together these used 13 vCPU-hours."]}}